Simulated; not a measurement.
{"formula": "P2Te2O9", "space_group": "Cc", "property": "surface energy and band edges", "of": {"face": "(0 0 1)", "terminations": ["half a plane of Te, with O at 0.87 Å beneath it as cut", "half a plane of Te, with 2 O at 1.23 Å beneath it as cut"]}, "method": {"name": "r²SCAN on a slab, with HSE06 for the band edges that are marked so", "program": "dft", "known_error": "We haven't tested such a face's values against measurement."}, "notes": ["The surface stress is rough: in our test on one face of a metal, it went from 0.8 to 1.9 N/m with the mesh and the thickness.", "The cut leaves half of one plane on each side, and a face that ends in a whole plane can have very different values.", "The cut breaks 6.8 Te–O (1.91 to 2.21 Å) bonds per nm², for the two new faces together.", "The slab's two sides differ, so its energy and stress are their means, and any pair of numbers is in the order of the terminations.", "The slab is bare and stoichiometric. A learned potential (PET-OMat) chose its cut and starting positions, from which r²SCAN relaxed it, with its middle held. A reconstruction may have been missed.", "The remaining notes are on the crystal's structure and ground state.", "The gap in r²SCAN is typically 20 to 30% too narrow, by our tests.", "With spin–orbit coupling a gap in r²SCAN is usually too narrow, so it needn't be nearer the real one than the gap without."], "caution": "Some of these results are doubtful; see the notes after them.", "structure": {"cell": {"a": 5.373, "b": 13.675, "c": 9.606, "beta": 103.4}, "sites": [["P", "4a", 0, 0.0971, 0], ["P", "4a", 0.0588, 0.1832, 0.5913], ["Te", "4a", 0.0252, 0.4697, 0.0574], ["Te", "4a", 0.256, 0.2104, 0.2947], ["O", "4a", 0.0051, 0.2039, 0.9519], ["O", "4a", 0.0103, 0.1909, 0.4268], ["O", "4a", 0.0411, 0.2831, 0.6618], ["O", "4a", 0.0736, 0.0934, 0.1651], ["O", "4a", 0.1932, 0.0352, 0.9415], ["O", "4a", 0.2297, 0.4455, 0.4416], ["O", "4a", 0.3296, 0.1407, 0.6469], ["O", "4a", 0.3566, 0.3842, 0.1314], ["O", "4a", 0.4754, 0.1082, 0.3872]], "relaxed_in": "r²SCAN", "starting_structure": "a measured one from the Crystallography Open Database", "slab": {"atoms": 156, "thickness_A": 28.0, "surface_cell": {"a": 7.35, "b": 10.57, "gamma": 71.1}}}, "values": {"mean_surface_energy_J_per_m2": 0.87, "ionisation_energy_eV": null, "electron_affinity_eV": null, "mean_tensile_surface_stress_averaged_over_directions_N_per_m": -0.2, "outer_atoms_move_out_from_slab_middle_A": [{"Te": -0.46}, {"Te": -0.55}]}, "ground_state": {"method": "r²SCAN", "program": "dft", "energy_above_hull_meV_per_atom": 0, "magnetic_order": "none"}, "notes_on_the_results": {"notes": ["Once relaxed, the slab seems to have an electric field inside, which tilts its levels from one face to the other. So its levels are unreliable, and aren't given as values.", "Relaxing moves O atoms by up to 1.1 Å, so the values are of a face that has rearranged, and may no longer end as it was cut.", "The slab has no gap, because its faces have states of their own or charge passes between them. Moments or a larger reconstruction could open a gap and lower the energy.", "The values leave out spin–orbit coupling, which takes the crystal's gap from 4.22 to 4.08 eV, and can move both band edges."]}, "run_times": {"this_property": ["The learned potential PET-OMat, first guess at the structure, which DFT may not use (26 atoms): 11 s on 4 vCPUs (Intel Xeon).", "The learned potential PET-OMat, screening and relaxations of candidate slabs, 4 runs: from 4.5 min (at most 128 atoms, 1 face) to 12 min (at most 128 atoms, 13 faces) on 16 vCPUs, summing to 27 min.", "r²SCAN single point, 16 runs: from 16 s (78 atoms, 2 k-points, cell with vacuum) to 23 min (156 atoms, 48 k-points, cell with vacuum) on 16 vCPUs (AMD EPYC), summing to 70 min.", "r²SCAN single point, 2 runs (26 atoms): 15 s (48 k-points) and 38 s (42 k-points) on 4 vCPUs (AMD EPYC).", "r²SCAN relaxation in a fixed cell, 7 runs (cell with vacuum): from 56 s (52 atoms, 6 k-points, 11 steps) to 12 min (156 atoms, 20 k-points, 8 steps) on 16 vCPUs (AMD EPYC), summing to 25 min.", "r²SCAN single point with band energies, 2 runs (cell with vacuum): 2.6 min (78 atoms, 12 k-points, bands at 22 k-points) and 3.7 min (130 atoms, 6 k-points, bands at 17 k-points) on 16 vCPUs (AMD EPYC).", "r²SCAN single point with band energies, 2 runs (26 atoms, bands at 1 k-point): 19 s (20 k-points) and 21 s (24 k-points) on 4 vCPUs (AMD EPYC).", "HSE06 single point with band energies (26 atoms, 20 k-points, bands at 2 k-points): 53 s on 16 vCPUs (AMD EPYC).", "HSE06 single point, 2 runs (cell with vacuum): 8.7 min (78 atoms, 2 k-points) and 9.8 min (52 atoms, 6 k-points) on 16 vCPUs (AMD EPYC).", "HSE06 single point (104 atoms, 6 k-points, cell with vacuum): 69 min on 32 vCPUs (AMD EPYC).", "Together these used 76 vCPU-hours.", "These runs were for 3 cuts of its faces together."]}}